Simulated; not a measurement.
{"formula": "NbS2Cl2", "space_group": "C2/m", "property": "the band gap in the modified Becke–Johnson potential, a semilocal stand-in for a hybrid", "method": {"name": "the mBJ potential, starting from the crystal as relaxed in r²SCAN+rVV10", "program": "VASP 6.6.1", "run_in": "mBJ", "in_general": "Tran and Blaha's potential (2009) is made for gaps. It is self-consistent on the ground state's structure and magnetic order, without spin–orbit coupling. In our tests against measured gaps, it erred by 0.2 eV without bias for 29 common s–p semiconductors, where r²SCAN was 0.55 too low. mBJ averaged 0.7 too low for wide-gap insulators, 0.4 for empty d shells and 1.3 for copper(I). Open d shells can be far off. VASP gives the potential and its levels, and our own scripts find the band edges.", "caveats": ["The authors of mBJ fitted its two parameters to the measured band gaps of 23 solids, and this crystal may have been among them."]}, "structure": {"cell": {"a": 6.258, "b": 11.107, "c": 6.666, "beta": 110.84}, "sites": [["Nb", "4g", 0, 0.129, 0], ["S", "4i", 0.1513, 0, 0.326], ["S", "4i", 0.3448, 0, 0.1413], ["Cl", "8j", 0.2235, 0.2075, 0.769]], "relaxed_in": "r²SCAN+rVV10", "starting_structure": "a measured one from the Crystallography Open Database"}, "values": {"band_gap_in_mBJ_in_eV": 1.84, "excess_of_the_least_direct_gap_over_the_band_gap_in_mBJ_in_eV": 0}, "notes_on_the_results": {"notes": ["Band gap in mBJ, by VASP, on the structure that r²SCAN+rVV10 gave: 1.84 eV, direct, at the zone-boundary point k = (0, 1, 0.5). Here k is in the reciprocal axes of the conventional cell.", "The potential's strength c, which follows from the cell's mean of |∇ρ|/ρ, is 1.30. Becke and Johnson's own potential has c = 1.", "Band gap in r²SCAN+rVV10 itself, by our DFT code in the ground state: 1.64 eV, direct, at the zone-boundary point k = (0, 1, 0.5)."]}, "run_times": {"this_calculation": ["VASP, mBJ ground state and band-edge search (10 atoms, 45 k-points): 1.8 min on 16 vCPUs (Intel Xeon)."]}}